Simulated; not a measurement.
{"formula": "Sc4Rh2Au", "space_group": "R-3m", "property": "relaxed structure and formation energy", "method": {"name": "r²SCAN", "program": "our DFT code", "known_error": "On alloys and other crystals with few anions or none in our tests, it missed measured formation enthalpies by 0.05 eV per atom and volumes by 1.5% on average. Its competing phases and elements may have used any of our builds. Put on one zero, their energies agreed within 0.13 meV per atom in nine of ten, but about one magnetic run in fifty ended in another state."}, "notes": ["A learned potential took the relaxation's first steps, and DFT finished it. No distortion of lower symmetry was looked for, except any that an order of spins or orbitals brings, so the crystal may be unstable against one.", "The values with spin–orbit coupling rest on a further run, with no atom moved. All the others leave it out. In our tests on six compounds, our DFT code and VASP differed by 0.01 eV per atom on average in the coupling's effect on the formation energy.", "The hull is built from a list of measured and predicted phases of these elements, in the same method. Most of those were relaxed by a learned potential and then loosely by DFT, which in a few left the potential's cell as it was.", "In our tests the cohesive energies of 22 transition metals missed by 0.4 eV per atom on average, and a compound carries its elements' errors in proportion.", "The states at the Fermi level are averaged over about 0.1 eV.", "A label such as Sc1 counts that element's sites, in the structure's order.", "The formation energy is relative to hcp Sc (ferromagnetic in r²SCAN, unlike the real metal; the moments lower that metal by about 40 meV per Sc atom), fcc Rh and fcc Au.", "Our list of phases has no other structure of this formula, so none was compared."], "structure": {"cell": {"a": 4.583, "c": 22.228}, "sites": [["Sc", "6c", 0, 0, 0.1296], ["Sc", "6c", 0, 0, 0.3814], ["Rh", "6c", 0, 0, 0.2523], ["Au", "3a", 0, 0, 0]], "relaxed_in": "r²SCAN", "before_relaxation": {"source": "a calculated one from the Alexandria database", "space_group": "R-3m", "cell": {"a": 4.616, "c": 22.255}, "sites": [["Sc", "6c", 0, 0, 0.1298], ["Sc", "6c", 0, 0, 0.3817], ["Rh", "6c", 0, 0, 0.2523], ["Au", "3a", 0, 0, 0]]}}, "values": {"formation_energy_eV_per_atom": -0.822, "energy_above_hull_meV_per_atom": 99, "cohesive_energy_eV_per_atom": 5.17, "band_gap_eV": 0.0, "states_at_fermi_level_per_eV_per_atom": 0.44, "unenhanced_sommerfeld_coefficient_mJ_per_K2_per_mol_of_atoms": 1.03, "density_g_per_cm3": 7.18, "volume_Å3_per_atom": 19.25, "magnetic_order": "none", "formation_energy_with_spin_orbit_eV_per_atom": -0.834, "band_gap_with_spin_orbit_eV": 0.0, "states_at_fermi_level_with_spin_orbit_per_eV_per_atom": 0.42, "dimensions_of_bonding": 3, "is_polar": false, "nearest_neighbours_Å": {"Sc–Rh": 2.73, "Sc–Au": 2.85}, "neighbours": {"Sc1": "4 Rh (1 at 2.73 and 3 at 2.86 Å), 1 Au at 2.88 Å and 6 Sc (3 at 3.12 and 3 at 3.21 Å)", "Sc2": "4 Rh (3 at 2.75 and 1 at 2.87 Å), 3 Au at 2.85 Å and 6 Sc (3 at 3.21 and 3 at 3.40 Å)", "Rh": "8 Sc at 2.73 to 2.87 Å and 3 Au at 3.20 Å", "Au": "8 Sc (6 at 2.85 and 2 at 2.88 Å) and 6 Rh at 3.20 Å"}, "lowest_mixture_of_other_formulas": [{"formula": "ScRh", "space_group": "Pm-3m", "share_of_atoms": 0.571, "formation_energy_eV_per_atom": -1.075, "structure_is_from": "the Materials Project"}, {"formula": "Sc2Au", "space_group": "Pnma", "share_of_atoms": 0.429, "formation_energy_eV_per_atom": -0.715, "structure_is_from": "the Materials Project"}], "energy_above_that_mixture_meV_per_atom": 99}, "notes_on_the_results": {"notes": ["No lower state came from starting with parallel spins."]}, "run_times": {"relaxation_and_ground_state": ["The learned potential PET-MAD, first guess at the structure, which DFT may not use (7 atoms): 11 s on 4 vCPUs (Intel Xeon).", "Our DFT code, r²SCAN single point, 5 runs (7 atoms): from 5 s (256 k-points, light settings) to 27 s (864 k-points) on 4 vCPUs, summing to 75 s.", "Our DFT code, r²SCAN relaxation (7 atoms, 256 k-points, 6 steps): 15 s on 4 vCPUs (Intel Xeon).", "Our DFT code, r²SCAN single point with band energies (7 atoms, 392 k-points, bands at 168 k-points): 41 s on 4 vCPUs (Intel Xeon).", "Our DFT code, r²SCAN single point with density of states (7 atoms, 196 k-points, 1,568-point k-mesh for the density of states): 28 s on 4 vCPUs (Intel Xeon).", "Our DFT code, r²SCAN+SOC single point with density of states (7 atoms, 196 k-points, 1,568-point k-mesh for the density of states): 24 s on 16 vCPUs (Intel Xeon).", "Together these used 18 vCPU-minutes."]}}